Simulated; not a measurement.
{"formula": "C3H4KN3OS3", "space_group": "P-1", "property": "orbital make-up of the electronic states", "method": {"name": "r²SCAN+rVV10, with Löwdin's projections of the states", "program": "our DFT code", "known_error": "In our tests on 61 crystals, our DFT code and VASP agreed within 0.05 eV on a centre and 1 point on a share nine times in ten, but another choice of orbitals often changes a share by 10 to 60% of itself, and typically moves a centre by 0.1 eV, or by 0.3 for an early metal's d and 0.7 for a metal's p."}, "notes": ["Our DFT code projects the states on free atoms' orbitals, made orthogonal by Löwdin's method, and our own script averages over energy, so counts and shares are approximate.", "A shell's centre is the mean energy of the middle 80% of its filled states, over all its element's atoms, and its marks are the means around their 10% and 90% points. Its count includes its share of the bonds, so a formally empty shell has one too.", "Energies are from the valence-band top, and states are counted down to −12 eV, or −17 for K 3p. A shell may have gaps between its marks, so its centre is a mean and needn't be a level. Weight in a distant band can pull a mark far out, and the centre too.", "The shares of the highest filled and the lowest empty state are means over any states that are degenerate with them. Those within 0.3 eV can differ, since a flatter band nearby can outweigh that state.", "The rest of the states lies in shells that aren't named, such as most elements' outer s, or in no orbital, as between the atoms. Most metals' empty p shells aren't projected on, so their neighbours' counts and shares take in part of that weight.", "The remaining notes are on the crystal's structure and ground state.", "The gap in r²SCAN+rVV10 is typically 20 to 30% too narrow, by our tests."], "caution": "Some of these results are doubtful; see the notes after them.", "values": {"filled_shells": {"K 3p": {"electrons_per_atom": 6.0, "centre_eV": -12.33, "lower_mark_eV": -12.4, "upper_mark_eV": -12.3}, "C 2p": {"electrons_per_atom": 2.1, "centre_eV": -6.56, "lower_mark_eV": -10.6, "upper_mark_eV": -3.5}, "O 2p": {"electrons_per_atom": 5.0, "centre_eV": -4.57, "lower_mark_eV": -8.1, "upper_mark_eV": -2.4}, "N 2p": {"electrons_per_atom": 3.6, "centre_eV": -5.92, "lower_mark_eV": -10.5, "upper_mark_eV": -1.1}, "H 1s": {"electrons_per_atom": 0.4, "centre_eV": -8.01, "lower_mark_eV": -10.5, "upper_mark_eV": -4.1}, "S 3p": {"electrons_per_atom": 4.4, "centre_eV": -1.56, "lower_mark_eV": -5.1, "upper_mark_eV": -0.3}}, "shares_within_0.3_eV_of_the_valence_band_top_percent": {"S 3p": 85, "N 2p": 10, "C 2p": 1, "O 2p": 1, "H 1s": 1, "the rest": 2}, "shares_within_0.3_eV_of_the_conduction_band_bottom_percent": {"C 2p": 52, "S 3p": 21, "N 2p": 18, "H 1s": 1, "the rest": 8}, "shares_of_the_highest_filled_state_percent": {"S 3p": 79, "N 2p": 19, "C 2p": 1, "the rest": 1}, "shares_of_the_lowest_empty_state_percent": {"C 2p": 53, "S 3p": 21, "N 2p": 17, "H 1s": 1, "the rest": 8}}, "structure": {"cell": {"a": 7.143, "b": 10.264, "c": 11.563, "alpha": 75.94, "beta": 81.53, "gamma": 88.87}, "sites": [["K", "2i", 0.2247, 0.3727, 0.4035], ["K", "2i", 0.2298, 0.5652, 0.0482], ["C", "2i", 0.0781, 0.2353, 0.0998], ["C", "2i", 0.1903, 0.0272, 0.0592], ["C", "2i", 0.2253, 0.027, 0.5206], ["C", "2i", 0.2599, 0.2396, 0.9164], ["C", "2i", 0.3266, 0.8146, 0.4825], ["C", "2i", 0.4056, 0.0252, 0.3381], ["O", "2i", 0.0563, 0.5906, 0.2891], ["O", "2i", 0.4793, 0.4132, 0.1694], ["N", "2i", 0.087, 0.098, 0.1301], ["N", "2i", 0.1626, 0.3059, 0.992], ["N", "2i", 0.2402, 0.8895, 0.5554], ["N", "2i", 0.2742, 0.1025, 0.9516], ["N", "2i", 0.3113, 0.0943, 0.412], ["N", "2i", 0.407, 0.8866, 0.3729], ["H", "2i", 0.0196, 0.0445, 0.2131], ["H", "2i", 0.0872, 0.682, 0.2891], ["H", "2i", 0.0748, 0.4044, 0.7261], ["H", "2i", 0.1759, 0.8385, 0.6397], ["H", "2i", 0.3503, 0.0519, 0.8934], ["H", "2i", 0.4301, 0.5397, 0.7996], ["H", "2i", 0.4802, 0.8342, 0.3156], ["H", "2i", 0.4943, 0.6832, 0.8074], ["S", "2i", 0.0433, 0.6865, 0.8004], ["S", "2i", 0.1036, 0.106, 0.6191], ["S", "2i", 0.2136, 0.8617, 0.1024], ["S", "2i", 0.3339, 0.6468, 0.5255], ["S", "2i", 0.3683, 0.3192, 0.7779], ["S", "2i", 0.4712, 0.8995, 0.7967]], "relaxed_in": "r²SCAN+rVV10", "starting_structure": "a measured one from the Crystallography Open Database"}, "ground_state": {"method": "r²SCAN+rVV10", "program": "our DFT code", "energy_above_hull_meV_per_atom": 79, "magnetic_order": "none"}, "notes_on_the_results": {"notes": ["What a shell has below the lowest energy that is counted, as in the 2s bands of N, O and F, is left out, so its count can be short. That limit may run through a band here, so the marks and centres of C 2p, N 2p and H 1s may depend on it.", "The highest energy at which K 3p holds most of the states is −12.23 eV, and the next band begins 0.90 eV above that."]}, "run_times": {"this_property": ["Our DFT code, r²SCAN+rVV10 single point with density of states (60 atoms, 36 k-points, 240-point k-mesh for the density of states): 3.2 min on 16 vCPUs (AMD EPYC)."]}}